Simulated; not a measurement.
{"formula": "MgCu4Ge2", "space_group": "R-3m", "property": "relaxed structure and formation energy", "method": {"name": "r²SCAN", "program": "dft", "known_error": "On alloys and other crystals with few anions or none in our tests, it missed measured formation enthalpies by 0.05 eV per atom and volumes by 1.5% on average. Its competing phases and elements may have used any of our builds. Put on one zero, their energies agreed within 0.13 meV per atom in nine of ten, but about one magnetic run in fifty ended in another state."}, "notes": ["A learned potential took the relaxation's first steps, and DFT finished it. No distortion of lower symmetry was looked for, except any that an order of spins or orbitals brings, so the crystal may be unstable against one.", "The hull is built from a list of measured and predicted phases of these elements, in the same method. Most of those were relaxed by a learned potential and then loosely by DFT, which in a few left the potential's cell as it was.", "In our tests the cohesive energies of 22 transition metals missed by 0.4 eV per atom on average, and a compound carries its elements' errors in proportion.", "The states at the Fermi level are averaged over about 0.1 eV.", "A label such as Cu1 counts that element's sites, in the structure's order.", "The formation energy is relative to hcp Mg, fcc Cu and diamond Ge.", "Our list of phases has no other structure of this formula, so none was compared."], "structure": {"cell": {"a": 4.092, "c": 21.235}, "sites": [["Mg", "3a", 0, 0, 0], ["Cu", "6c", 0, 0, 0.1396], ["Cu", "6c", 0, 0, 0.4396], ["Ge", "6c", 0, 0, 0.2566]], "relaxed_in": "r²SCAN", "before_relaxation": {"source": "a calculated one from the Alexandria database", "space_group": "R-3m", "cell": {"a": 4.169, "c": 20.992}, "sites": [["Mg", "3a", 0, 0, 0], ["Cu", "6c", 0, 0, 0.1381], ["Cu", "6c", 0, 0, 0.4368], ["Ge", "6c", 0, 0, 0.2577]]}}, "values": {"formation_energy_eV_per_atom": 0.0, "energy_above_hull_meV_per_atom": 90, "cohesive_energy_eV_per_atom": 3.58, "band_gap_eV": 0.0, "states_at_fermi_level_per_eV_per_atom": 0.31, "unenhanced_sommerfeld_coefficient_mJ_per_K2_per_mol_of_atoms": 0.73, "density_g_per_cm3": 6.86, "volume_Å3_per_atom": 14.66, "magnetic_order": "none", "dimensions_of_bonding": 3, "is_polar": false, "nearest_neighbours_Å": {"Cu–Ge": 2.44, "Cu–Cu": 2.47, "Mg–Ge": 2.87}, "neighbours": {"Mg": "6 Ge at 2.87 Å and 8 Cu (2 at 2.97 and 6 at 3.27 Å)", "Cu1": "6 Cu (3 at 2.47 and 3 at 2.63 Å), 4 Ge (1 at 2.48 and 3 at 2.71 Å) and 1 Mg at 2.97 Å", "Cu2": "3 Ge at 2.44 Å, 4 Cu (3 at 2.47 and 1 at 2.57 Å) and 3 Mg at 3.27 Å [3 more Cu at 3.00 Å]", "Ge": "7 Cu (3 at 2.44, 1 at 2.48 and 3 at 2.71 Å) and 3 Mg at 2.87 Å"}, "lowest_mixture_of_other_formulas": [{"formula": "Mg2Cu3Ge", "space_group": "P6_3/mmc", "share_of_atoms": 0.429, "formation_energy_eV_per_atom": -0.211, "structure_is_from": "the Materials Project"}, {"formula": "Cu", "share_of_atoms": 0.357}, {"formula": "Ge", "share_of_atoms": 0.214}], "energy_above_that_mixture_meV_per_atom": 90}, "notes_on_the_results": {"notes": ["No lower state came from starting with parallel spins."]}, "run_times": {"relaxation_and_ground_state": ["The learned potential PET-MAD, first guess at the structure, which DFT may not use (7 atoms): 15 s on 4 vCPUs (AMD EPYC).", "r²SCAN single point, 5 runs (7 atoms): from 5 s (392 k-points, light settings) to 13 s (392 k-points, spin-polarised, light settings) on 4 vCPUs, summing to 47 s.", "r²SCAN relaxation (7 atoms, 392 k-points, 6 steps): 16 s on 4 vCPUs (Intel Xeon).", "r²SCAN single point with band energies (7 atoms, 500 k-points, bands at 213 k-points): 18 s on 4 vCPUs (Intel Xeon).", "Together these used 6.4 vCPU-minutes."]}}